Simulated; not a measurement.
{"series": "Crystals in Pnma with 4 P, 4 Rh and 4 X in the primitive cell: Hall coefficients", "what_changes": "the element X, and at times its site or the structure's type", "about": "These values are gathered from the members' own records, and the series may have further members that aren't given here. A pair of members is compared in the methods that have both. The methods disagree on it if two put it in opposite orders, each by more than any stated margin, and it's otherwise too close to tell if one is within that margin. Signs are counted likewise. A percentage is null where the mean size is within the margin. Agreement between methods doesn't show that they're right.", "quantities": [{"quantity": "the mean weak-field Hall coefficient at 295 K, for equal mean free paths, in 1e-10 m³/C", "methods_and_checks": ["Plane-wave PAW DFT, on perfect crystals at zero pressure, some of which may really be disordered, or stable only at another pressure or temperature. The main method is r²SCAN. Every method takes the main one's 0 K lattice. The transport is semiclassical, and the scattering isn't calculated: all states are assumed to have equal paths. The mean is a third of the Hall tensor's trace, and is negative for electrons. Our Hall coefficients missed their lab check, which was fixed beforehand for equal paths. In 15 nonmagnetic compounds at room temperature, two of them silicides and none an aluminide, the main method's differed from the measured ones by a median 59%, with one sign wrong, and 5 of 14 elements' signs were wrong too. For equal times the compounds' differed by 57%, with no sign wrong. With the phonons' own scattering they differed by 39%, with no sign wrong, in the 14 that gave a value. Most of the measurements are of films or were read off figures, and three doubtful ones were left out. Other studies of three of our worst misses, which we looked for only afterwards, differ from those used by up to tenfold and lie nearer to ours, so these figures may overstate our errors up to twofold."], "members": [{"member": "ZrRhP (Pnma)", "note": "In r²SCAN, LAK, HSE06 and r²SCAN with spin–orbit coupling its Fermi surface is small, so a slight shift of its bands or slight doping could change these values greatly. In HSE06 the program found a gap on its coarse mesh, and warned that it may be false. The mean Hall coefficient's sign depends on the scattering: r²SCAN's for equal paths is the opposite of that for equal times, and so may be wrong. In r²SCAN its bands' parts of the mean Hall coefficient for equal paths nearly cancel, so unequal scattering could change even its sign.", "r²SCAN": 47.8, "PBEsol": 39.9, "LAK": 51.0, "HSE06": 85.9, "r²SCAN with spin–orbit coupling": 47.0}, {"member": "NbRhP (Pnma)", "note": "In HSE06 the program warned of a possible lower state, with a gap or unpaired spins, though true metals can get that warning too. None was searched for. For a field along at least one axis, the Hall coefficient's sign depends on the scattering.", "r²SCAN": -2.66, "PBEsol": -2.63, "LAK": -2.81, "HSE06": -2.58, "r²SCAN with spin–orbit coupling": -2.73}, {"member": "MoRhP (Pnma)", "note": "The mean Hall coefficient's sign depends on the scattering: r²SCAN's for equal paths is the opposite of that for equal times, and so may be wrong. In r²SCAN its ρλ differs 2.5-fold between directions, so a polycrystal's Hall coefficient can lie far from this mean.", "r²SCAN": -5.64, "PBEsol": -4.51, "LAK": -6.2, "HSE06": -10.2, "r²SCAN with spin–orbit coupling": -5.17}, {"member": "TaRhP (Pnma)", "note": "In HSE06 the program warned of a possible lower state, with a gap or unpaired spins, though true metals can get that warning too. None was searched for.", "r²SCAN": -3.03, "PBEsol": -2.96, "LAK": -3.1, "HSE06": -3.43, "r²SCAN with spin–orbit coupling": -3.2}], "agreement": {"margin": 0.05, "all methods": {"on_each_member's_sign": {"agree": 4, "disagree": 0}, "on_each_pair's_order": {"agree": 6, "disagree": 0}}, "PBEsol against r²SCAN": {"on_each_member's_sign": {"agree": 4, "disagree": 0}, "on_each_pair's_order": {"agree": 6, "disagree": 0}, "mean_difference": -1.67, "mean_absolute_difference_as_percent_of_the_mean_size": 15.4, "mean_absolute_difference_in_changes_between_members_as_percent_of_their_mean_size": 16.9}, "LAK against r²SCAN": {"on_each_member's_sign": {"agree": 4, "disagree": 0}, "on_each_pair's_order": {"agree": 6, "disagree": 0}, "mean_difference": 0.605, "mean_absolute_difference_as_percent_of_the_mean_size": 6.7, "mean_absolute_difference_in_changes_between_members_as_percent_of_their_mean_size": 7.1}, "HSE06 against r²SCAN": {"on_each_member's_sign": {"agree": 4, "disagree": 0}, "on_each_pair's_order": {"agree": 6, "disagree": 0}, "mean_difference": 8.31, "mean_absolute_difference_as_percent_of_the_mean_size": 73.0, "mean_absolute_difference_in_changes_between_members_as_percent_of_their_mean_size": 79.9}, "r²SCAN with spin–orbit coupling against r²SCAN": {"on_each_member's_sign": {"agree": 4, "disagree": 0}, "on_each_pair's_order": {"agree": 6, "disagree": 0}, "mean_difference": -0.142, "mean_absolute_difference_as_percent_of_the_mean_size": 2.6, "mean_absolute_difference_in_changes_between_members_as_percent_of_their_mean_size": 2.4}}}, {"quantity": "the mean weak-field Hall coefficient at 295 K, for equal relaxation times, in 1e-10 m³/C", "methods_and_checks": ["Plane-wave PAW DFT, on perfect crystals at zero pressure, some of which may really be disordered, or stable only at another pressure or temperature. The main method is r²SCAN. Every method takes the main one's 0 K lattice. The transport is semiclassical, and the scattering isn't calculated: all states are assumed to have equal times. The mean is a third of the Hall tensor's trace, and is negative for electrons. Our Hall coefficients missed their lab check, which was fixed beforehand for equal paths. In 15 nonmagnetic compounds at room temperature, two of them silicides and none an aluminide, the main method's differed from the measured ones by a median 59%, with one sign wrong, and 5 of 14 elements' signs were wrong too. For equal times the compounds' differed by 57%, with no sign wrong. With the phonons' own scattering they differed by 39%, with no sign wrong, in the 14 that gave a value. Most of the measurements are of films or were read off figures, and three doubtful ones were left out. Other studies of three of our worst misses, which we looked for only afterwards, differ from those used by up to tenfold and lie nearer to ours, so these figures may overstate our errors up to twofold."], "members": [{"member": "ZrRhP (Pnma)", "note": "In r²SCAN, LAK, HSE06 and r²SCAN with spin–orbit coupling its Fermi surface is small, so a slight shift of its bands or slight doping could change these values greatly. In HSE06 the program found a gap on its coarse mesh, and warned that it may be false. The mean Hall coefficient's sign depends on the scattering: r²SCAN's for equal paths is the opposite of that for equal times, and so may be wrong. In r²SCAN its bands' parts of the mean Hall coefficient for equal paths nearly cancel, so unequal scattering could change even its sign.", "r²SCAN": -79.9, "PBEsol": -60.0, "LAK": -85.3, "HSE06": -26.6, "r²SCAN with spin–orbit coupling": -87.0}, {"member": "NbRhP (Pnma)", "note": "In HSE06 the program warned of a possible lower state, with a gap or unpaired spins, though true metals can get that warning too. None was searched for. For a field along at least one axis, the Hall coefficient's sign depends on the scattering.", "r²SCAN": -1.1, "PBEsol": -1.33, "LAK": -0.975, "HSE06": -0.849, "r²SCAN with spin–orbit coupling": -0.995}, {"member": "MoRhP (Pnma)", "note": "The mean Hall coefficient's sign depends on the scattering: r²SCAN's for equal paths is the opposite of that for equal times, and so may be wrong. In r²SCAN its ρλ differs 2.5-fold between directions, so a polycrystal's Hall coefficient can lie far from this mean.", "r²SCAN": 1.58, "PBEsol": 1.29, "LAK": 2.38, "HSE06": 3.63, "r²SCAN with spin–orbit coupling": 3.16}, {"member": "TaRhP (Pnma)", "note": "In HSE06 the program warned of a possible lower state, with a gap or unpaired spins, though true metals can get that warning too. None was searched for.", "r²SCAN": -1.65, "PBEsol": -1.75, "LAK": -1.7, "HSE06": -1.61, "r²SCAN with spin–orbit coupling": -1.31}], "agreement": {"margin": 0.05, "all methods": {"on_each_member's_sign": {"agree": 4, "disagree": 0}, "on_each_pair's_order": {"agree": 6, "disagree": 0}}, "PBEsol against r²SCAN": {"on_each_member's_sign": {"agree": 4, "disagree": 0}, "on_each_pair's_order": {"agree": 6, "disagree": 0}, "mean_difference": 4.82, "mean_absolute_difference_as_percent_of_the_mean_size": 24.4, "mean_absolute_difference_in_changes_between_members_as_percent_of_their_mean_size": 24.8}, "LAK against r²SCAN": {"on_each_member's_sign": {"agree": 4, "disagree": 0}, "on_each_pair's_order": {"agree": 6, "disagree": 0}, "mean_difference": -1.13, "mean_absolute_difference_as_percent_of_the_mean_size": 7.6, "mean_absolute_difference_in_changes_between_members_as_percent_of_their_mean_size": 7.7}, "HSE06 against r²SCAN": {"on_each_member's_sign": {"agree": 4, "disagree": 0}, "on_each_pair's_order": {"agree": 6, "disagree": 0}, "mean_difference": 13.9, "mean_absolute_difference_as_percent_of_the_mean_size": 66.1, "mean_absolute_difference_in_changes_between_members_as_percent_of_their_mean_size": 66.0}, "r²SCAN with spin–orbit coupling against r²SCAN": {"on_each_member's_sign": {"agree": 4, "disagree": 0}, "on_each_pair's_order": {"agree": 6, "disagree": 0}, "mean_difference": -1.27, "mean_absolute_difference_as_percent_of_the_mean_size": 10.8, "mean_absolute_difference_in_changes_between_members_as_percent_of_their_mean_size": 10.7}}}, {"quantity": "the transverse magnetoresistance at 295 K, in 10 T and for a path of 10 nm, in %", "methods_and_checks": ["Plane-wave PAW DFT, on perfect crystals at zero pressure, some of which may really be disordered, or stable only at another pressure or temperature. The main method is r²SCAN. Every method takes the main one's 0 K lattice. The transport is semiclassical, and the scattering isn't calculated: all states are assumed to have equal paths. It's a mean over three axes at right angles, and has no lab check."], "members": [{"member": "ZrRhP (Pnma)", "note": "In r²SCAN, LAK, HSE06 and r²SCAN with spin–orbit coupling its Fermi surface is small, so a slight shift of its bands or slight doping could change these values greatly. In HSE06 the program found a gap on its coarse mesh, and warned that it may be false.", "r²SCAN": 7.0, "PBEsol": 5.8, "LAK": 7.3, "HSE06": 9.4, "r²SCAN with spin–orbit coupling": 6.7}, {"member": "NbRhP (Pnma)", "note": "In HSE06 the program warned of a possible lower state, with a gap or unpaired spins, though true metals can get that warning too. None was searched for.", "r²SCAN": 2.1, "PBEsol": 2.0, "LAK": 2.1, "HSE06": 1.9, "r²SCAN with spin–orbit coupling": 3.2}, {"member": "MoRhP (Pnma)", "r²SCAN": 2.1, "PBEsol": 2.0, "LAK": 2.3, "HSE06": 2.8, "r²SCAN with spin–orbit coupling": 2.5}, {"member": "TaRhP (Pnma)", "note": "In HSE06 the program warned of a possible lower state, with a gap or unpaired spins, though true metals can get that warning too. None was searched for.", "r²SCAN": 2.2, "PBEsol": 2.2, "LAK": 2.2, "HSE06": 2.2, "r²SCAN with spin–orbit coupling": 3.2}], "agreement": {"margin": 0.01, "all methods": {"on_each_member's_sign": {"agree": 4, "disagree": 0}, "on_each_pair's_order": {"agree": 3, "disagree": 2, "too_close_to_tell": 1}}, "PBEsol against r²SCAN": {"on_each_member's_sign": {"agree": 4, "disagree": 0}, "on_each_pair's_order": {"agree": 5, "disagree": 0, "too_close_to_tell": 1}, "mean_difference": -0.35, "mean_absolute_difference_as_percent_of_the_mean_size": 10.4, "mean_absolute_difference_in_changes_between_members_as_percent_of_their_mean_size": 24.3}, "LAK against r²SCAN": {"on_each_member's_sign": {"agree": 4, "disagree": 0}, "on_each_pair's_order": {"agree": 4, "disagree": 1, "too_close_to_tell": 1}, "mean_difference": 0.125, "mean_absolute_difference_as_percent_of_the_mean_size": 3.7, "mean_absolute_difference_in_changes_between_members_as_percent_of_their_mean_size": 7.4}, "HSE06 against r²SCAN": {"on_each_member's_sign": {"agree": 4, "disagree": 0}, "on_each_pair's_order": {"agree": 4, "disagree": 1, "too_close_to_tell": 1}, "mean_difference": 0.725, "mean_absolute_difference_as_percent_of_the_mean_size": 24.6, "mean_absolute_difference_in_changes_between_members_as_percent_of_their_mean_size": 57.4}, "r²SCAN with spin–orbit coupling against r²SCAN": {"on_each_member's_sign": {"agree": 4, "disagree": 0}, "on_each_pair's_order": {"agree": 4, "disagree": 0, "too_close_to_tell": 2}, "mean_difference": 0.55, "mean_absolute_difference_as_percent_of_the_mean_size": 20.9, "mean_absolute_difference_in_changes_between_members_as_percent_of_their_mean_size": 32.4}}}]}